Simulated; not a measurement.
{"formula": "SrPTe3", "space_group": "P2_1/c", "property": "point defect", "of": {"defect": "P vacancy"}, "method": {"name": "r²SCAN+rVV10 supercell at one k-point, searched from several starting structures in PBEsol, corrected for its size, and set against HSE06's band edges", "program": "VASP 6.6.1, with our DFT code for the band edges and the permittivity, and pydefect 0.10.1 for the correction"}, "notes": ["Charges from +3 to −1 were calculated, in a supercell of 60 atoms whose images lie 11.2 Å apart. There, at one mean-value k-point, away from Γ, VASP relaxed 15 defect structures with PBEsol, and then, with r²SCAN+rVV10, the best at each charge that the defect held. A relaxation stops, often at its first step in the second functional, once it is predicted to gain under 4 meV more in the first or 8 meV in the second, and that gain is counted. One that runs out of steps may have up to 50 meV left. The size correction (after Kumagai and Oba) uses a static permittivity of 11.3 to 13.6 by axis.", "The remaining notes are on the crystal's structure and ground state.", "The gap in r²SCAN+rVV10 is typically 20 to 30% too narrow, by our tests."], "caution": "Some of these results are doubtful; see the notes after them.", "structure": {"cell": {"a": 7.653, "b": 8.181, "c": 12.729, "beta": 124.59}, "sites": [["Sr", "4e", 0.2223, 0.1022, 0.2546], ["P", "4e", 0.1124, 0.6027, 0.0591], ["Te", "4e", 0.1226, 0.1913, 0.9482], ["Te", "4e", 0.2696, 0.715, 0.9503], ["Te", "4e", 0.3774, 0.0102, 0.7705]], "relaxed_in": "r²SCAN+rVV10", "starting_structure": "a calculated one from the Alexandria database"}, "values": {"host_band_gap_eV": 1.85, "stable_charges": null, "transition_levels": [{"charges": "+1/-1", "above_valence_band_eV": 1.11, "below_conduction_band_eV": 0.74}], "formation_energy_with_fermi_level_at_valence_band_top_eV": {"+3": 0.94, "+2": 0.25, "+1": 0.24, "0": 1.38, "-1": 2.47}, "formation_energy_with_fermi_level_in_mid_gap_eV": 1.17, "growth_for_these_energies": {"favours_the_defect": "most", "chemical_potentials_from_elements_at_0_K_eV": {"P": 0.0}, "in_equilibrium_with": ["the phases into which the crystal would decompose, in its place", "elemental P"]}, "capture_of_a_carrier": {"charge_before": -1, "captures": "hole", "zero_phonon_line_eV": 1.09, "relaxation_energy_eV": 0.37, "mean_phonon_energy_meV": 14, "huang_rhys_factor": 26.2, "classical_barrier_to_nonradiative_capture_eV": 0.35, "emission_peak_if_radiative_eV": 0.72, "emission_width_at_300_K_eV": 0.33}}, "ground_state": {"method": "r²SCAN+rVV10", "program": "our DFT code", "energy_above_hull_meV_per_atom": 32, "magnetic_order": "none"}, "notes_on_the_results": {"notes": ["Aligned by the mean electrostatic potential, HSE06's valence-band top lies 0.26 eV below r²SCAN+rVV10's, and its conduction-band bottom 0.17 eV above r²SCAN+rVV10's, whose gap is 1.42 eV with the supercell's settings. These values leave out spin–orbit coupling, which narrows the ground state's gap by 0.06 eV. Unless it is said below, a deep level stays put while those edges move, so its depth changes by that edge's shift.", "The level (+1/−1) takes more than one electron at once, but there the charge 0 lies 0.02 eV higher, so near that a negative U isn't shown.", "At a charge of +1, one Te atom nearby moves 2.0 Å, into the empty site, and then has 1 P at 2.59 Å and 2 Te at 2.80 to 2.94 Å, and 5 atoms have between them formed 1 P–Te bond of 2.59 Å and 3 Te–Te bonds of 2.80 to 3.17 Å. At a charge of −1, one Te atom nearby moves 1.6 Å towards the site, and then has 2 Te at 2.82 Å, 1 P at 3.34 Å and 1 Sr at 3.37 Å.", "At a charge of +3 it or the atoms near it can rearrange, but the best such structure that was found misses being stable by 0.70 eV where it comes nearest: one Te atom nearby moves 2.1 Å, into the empty site, and then has 1 P at 2.59 Å and 2 Te at 2.91 to 3.00 Å, and 8 atoms have between them formed 1 P–Te bond of 2.59 Å and 5 Te–Te bonds of 2.91 to 3.23 Å.", "These energies put the crystal 32 meV per atom above its competing phases of other formulas, so it is taken as level with them, which narrows the chemical potentials' range or fixes them.", "At a charge of −1 the defect can capture a hole from the valence-band top, which frees 1.09 eV. The atoms then move, by 9.4 amu^½ Å in mass-weighted distance, and give 0.37 eV to phonons, so the emission peaks at 0.72 eV. Of that relaxation, 0.04 eV is the correction for the cell's size, mostly for the ions' polarisation beyond it. The motion and its forces are only those within the cell. By the forces that set off that motion, the phonons' mean energy is 14 meV, and so the Huang–Rhys factor is 26. That makes the band 0.17 eV wide at half its height in the cold, and 0.33 eV at 300 K. The two states' parabolas cross 0.35 eV up, which is the classical barrier to capture without light. Any error in HSE06's gap passes into these energies. This capture is at the level (0/−1), 1.09 eV above the valence-band top and 0.76 eV below the conduction-band bottom. That isn't among the levels above, since the state at a charge of 0 misses being stable by 0.02 eV where it comes nearest. In that state, with one unpaired electron and 66% of the atoms' spin on one P and two Te, one Te atom nearby moves 1.8 Å towards the site, and then has 2 Te at 2.81 to 2.86 Å and 1 P at 3.00 Å. Stiff modes rule the phonons' mean energy, so the Huang–Rhys factor is a lower bound. In our tests in GaN, this method's emission peaks were 0.15 to 0.9 eV too low.", "A separate search, for the crystal's doping limits, found this defect lower, with a formation energy at the valence-band top of 5.79 eV at a charge of −3. So which charges are stable isn't settled, nor is any level or energy that this undercuts.", "These numbers aren't settled, and are only for information. The charges that came out stable are +1 and −1.", "At a charge of +1 it has in effect become Te on P's site beside a vacancy of Te. No barrier to that change was calculated, so a plain vacancy may persist, with other levels. Only the nearest neighbours are listed, so longer bonds may be left out."], "on_the_method": {"known_error": "This sort of defect wasn't checked systematically, but donors' levels deeper than 0.1 eV were 0.4 eV from measured ones on average, and anion vacancies' 0.6 eV; formation energies were 0.5 eV off for Schottky and Frenkel pairs, nearly all in halides, and a like calculation of neutral oxygen vacancies was 0.8 eV off."}}, "run_times": {"this_property": ["Our DFT code, r²SCAN single point (20 atoms, 18 k-points): 14 s on 4 vCPUs (Intel Xeon).", "Our DFT code, r²SCAN single point (20 atoms, 60 k-points): 16 s on 16 vCPUs (AMD EPYC).", "Our DFT code, r²SCAN single point with band energies, 4 runs (20 atoms): from 18 s (36 k-points, bands at 4 k-points) to 29 s (18 k-points, bands at 70 k-points) on 16 vCPUs, summing to 96 s.", "Our DFT code, r²SCAN single point with band energies (20 atoms, 18 k-points, bands at 8 k-points): 21 s on 4 vCPUs (Intel Xeon).", "Our DFT code, HSE06 single point with band energies (20 atoms, 24 k-points, bands at 6 k-points): 9.5 min on 32 vCPUs (Intel Xeon).", "Our DFT code, r²SCAN DFPT Γ-point phonons, permittivity and Born charges with their ground state (20 atoms, 24 k-points, further k-points of its own for the field's response): 1.8 min on 16 vCPUs (AMD EPYC).", "pydefect, finite-size charge corrections, 17 runs: 2 to 3 s each on 4 vCPUs (AMD EPYC), summing to 36 s.", "Its runs, timed or not, include those on the perfect crystal, and any on an element, but not those behind its hull of competing phases."]}}